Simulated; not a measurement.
{"formula": "C17H14O3", "space_group": "P-1", "property": "Bader charges", "method": {"name": "r²SCAN+rVV10, with Bader's analysis of the density", "program": "our DFT code", "known_error": "In our tests on over 100 crystals, our DFT code's and VASP's mean charges of an element differed by 0.01 e in the median, and by about 0.3 e at most, in perchlorates, where our DFT code's match a calculation with all the electrons."}, "notes": ["Sites are numbered by element in the order of the structure's list, and are given only where an element's atoms differ by 0.05 e or more.", "A Bader charge is not an oxidation state: in a salt it's usually smaller, and in an alloy it also counts how the atoms share the space.", "Our own script averages the atoms' charges, and gives any maximum of the density on a bond between two like atoms of a non-metal or metalloid to those atoms.", "The remaining notes are on the crystal's structure and ground state.", "In a crystal of molecules, the gap in r²SCAN+rVV10 was typically 35 to 45% narrower than by G₀W₀ in our tests."], "structure": {"cell": {"a": 7.125, "b": 8.054, "c": 11.453, "alpha": 95.76, "beta": 104.02, "gamma": 103.15}, "sites": [["C", "2i", -0.0069, 0.4595, 0.2042], ["C", "2i", 0.0196, 0.275, 0.5034], ["C", "2i", 0.0232, 0.1012, 0.7029], ["C", "2i", 0.0214, 0.2624, 0.0399], ["C", "2i", 0.1021, 0.4169, 0.1241], ["C", "2i", 0.1571, 0.8499, 0.959], ["C", "2i", 0.15, 0.9312, 0.3918], ["C", "2i", 0.1521, 0.8403, 0.4902], ["C", "2i", 0.1891, 0.6513, 0.7981], ["C", "2i", 0.1982, 0.2992, 0.5944], ["C", "2i", 0.199, 0.2169, 0.6965], ["C", "2i", 0.2632, 0.8074, 0.8781], ["C", "2i", 0.293, 0.5284, 0.1231], ["C", "2i", 0.3196, 0.1535, 0.3059], ["C", "2i", 0.3766, 0.2693, 0.8027], ["C", "2i", 0.4421, 0.6224, 0.2197], ["C", "2i", 0.4501, 0.624, 0.3515], ["H", "2i", 0.0192, 0.343, 0.4265], ["H", "2i", 0.0305, 0.0392, 0.7828], ["H", "2i", 0.0477, 0.5826, 0.265], ["H", "2i", 0.1039, 0.2314, 0.9762], ["H", "2i", 0.2153, 0.972, 0.0208], ["H", "2i", 0.1957, 0.2144, 0.2977], ["H", "2i", 0.2735, 0.6147, 0.7373], ["H", "2i", 0.2902, 0.8667, 0.5626], ["H", "2i", 0.3034, 0.0779, 0.2174], ["H", "2i", 0.3218, 0.5338, 0.0342], ["H", "2i", 0.3316, 0.5239, 0.3666], ["H", "2i", 0.4039, 0.8953, 0.8796], ["H", "2i", 0.4612, 0.253, 0.3338], ["H", "2i", 0.4447, 0.7502, 0.3946], ["O", "2i", 0.325, 0.0482, 0.3983], ["O", "2i", 0.3651, 0.408, 0.5814], ["O", "2i", 0.3704, 0.2308, 0.9032]], "relaxed_in": "r²SCAN+rVV10", "starting_structure": "a measured one from the Crystallography Open Database"}, "values": {"mean_charges_e": {"C": 0.15, "H": 0.07, "O": -1.16}, "charges_of_unlike_sites_e": {"C1": -0.06, "C2": -0.01, "C3": -0.02, "C4": -0.06, "C5": -0.01, "C6": -0.03, "C7": 0.52, "C8": -0.02, "C9": -0.05, "C10": 0.52, "C11": -0.03, "C12": -0.02, "C13": -0.03, "C14": 0.47, "C15": 1.0, "C16": -0.06, "C17": 0.44, "H1": 0.07, "H2": 0.09, "H3": 0.06, "H4": 0.1, "H5": 0.05, "H6": 0.05, "H7": 0.05, "H8": 0.08, "H9": 0.03, "H10": 0.11, "H11": 0.07, "H12": 0.06, "H13": 0.05, "H14": 0.07, "O1": -1.16, "O2": -1.14, "O3": -1.19}, "mean_basin_volumes_Å3": {"C": 10.0, "H": 6.2, "O": 15.2}}, "ground_state": {"method": "r²SCAN+rVV10", "program": "our DFT code", "energy_above_hull_meV_per_atom": 227, "magnetic_order": "none"}, "notes_on_the_results": {"notes": ["The remaining notes are on the crystal's structure and ground state.", "Its volume ends 7% smaller than in the measured structure from which it began. The calculation leaves out thermal and zero-point expansion."]}, "run_times": {"this_property": ["Our DFT code, r²SCAN+rVV10 single point with Bader charges (68 atoms, 72 k-points): 56 s on 16 vCPUs (Intel Xeon)."]}}